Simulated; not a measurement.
{"series": "The resistance of the (11-26) twin boundary in WC type conductors", "what_changes": "the conductor, and with it any crystal structure and the boundary's lowest form, such as which element lies on its plane", "about": "These values are gathered from the members' own records, and the series may have further members that aren't given here. A pair of members is compared in the methods that have both. The methods disagree on it if two put it in opposite orders, each by more than any stated margin, and it's otherwise too close to tell if one is within that margin. Signs are counted likewise. A percentage is null where the mean size is within the margin. Agreement between methods doesn't show that they're right.", "quantities": [{"quantity": "the specific resistance at 300 K, in fΩ m²", "methods_and_checks": ["Landauer transmission from plane-wave DFT, in r²SCAN, PBEsol and LAK (the meta-GGA of Lebeda, Aschebrock and Kümmel), across one flat, ordered boundary that r²SCAN relaxed from potentials' proposals. The resistance leaves out the perfect crystals' ballistic one. We found no usable measurement of the resistance of a boundary or fault in such a compound. On elemental metals' clean boundaries this method missed its lab check, as in earlier studies, since real polycrystals resisted up to several times as much."], "members": [{"member": "MoP (WC type)", "r²SCAN": 1.69, "PBEsol": 1.61, "LAK": 1.78}, {"member": "TaN (WC type)", "note": "In r²SCAN, PBEsol and LAK: a crystal has few channels. ", "r²SCAN": 183.0, "PBEsol": 106.0, "LAK": 294.0}], "agreement": {"margin": 0.02, "all methods": {"on_each_member's_sign": {"agree": 2, "disagree": 0}, "on_each_pair's_order": {"agree": 1, "disagree": 0}}, "PBEsol against r²SCAN": {"on_each_member's_sign": {"agree": 2, "disagree": 0}, "on_each_pair's_order": {"agree": 1, "disagree": 0}, "mean_difference": -38.5, "mean_absolute_difference_as_percent_of_the_mean_size": 41.7, "mean_absolute_difference_in_changes_between_members_as_percent_of_their_mean_size": 42.4}, "LAK against r²SCAN": {"on_each_member's_sign": {"agree": 2, "disagree": 0}, "on_each_pair's_order": {"agree": 1, "disagree": 0}, "mean_difference": 55.5, "mean_absolute_difference_as_percent_of_the_mean_size": 60.1, "mean_absolute_difference_in_changes_between_members_as_percent_of_their_mean_size": 61.2}}}]}